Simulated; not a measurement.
{"series": "Guests on sites of Hf at the I2 stacking fault on (0 0 0 1) in hcp Hf", "what_changes": "the guest", "about": "These values are gathered from the members' own records, and the series may have further members that aren't given here. A pair of members is compared in the methods that have both. The methods disagree on it if two put it in opposite orders, each by more than any stated margin, and it's otherwise too close to tell if one is within that margin. Signs are counted likewise. A percentage is null where the mean size is within the margin. Agreement between methods doesn't show that they're right.", "quantities": [{"quantity": "the segregation energy on the site nearest the fault's middle, in eV", "methods_and_checks": [{"for": ["a vacancy of Hf"], "about": "Each energy is against a site far from the fault, and is negative where the fault binds the guest. r²SCAN relaxed a member in the DFT code, with plane waves and PAW, and any other functional is a single point on that structure, scaled to its own volume but for HSE06 and TASK. These segregation energies haven't been checked against measurements."}, {"for": ["Li on a site of Hf", "Be on a site of Hf", "Mg on a site of Hf", "Al on a site of Hf", "Si on a site of Hf", "P on a site of Hf", "S on a site of Hf", "Sc on a site of Hf", "Ti on a site of Hf", "V on a site of Hf", "Cr on a site of Hf", "Mn on a site of Hf", "Fe on a site of Hf", "Co on a site of Hf", "Ni on a site of Hf", "Cu on a site of Hf", "Zn on a site of Hf", "Ga on a site of Hf", "Ge on a site of Hf", "As on a site of Hf", "Se on a site of Hf", "Y on a site of Hf", "Zr on a site of Hf", "Nb on a site of Hf", "Mo on a site of Hf", "Ru on a site of Hf", "Rh on a site of Hf", "Pd on a site of Hf", "Ag on a site of Hf", "Cd on a site of Hf", "In on a site of Hf", "Sn on a site of Hf", "Sb on a site of Hf", "Te on a site of Hf", "La on a site of Hf", "Ta on a site of Hf", "W on a site of Hf", "Re on a site of Hf", "Os on a site of Hf", "Ir on a site of Hf", "Pt on a site of Hf", "Au on a site of Hf", "Pb on a site of Hf", "Bi on a site of Hf"], "about": "Each energy is against a site far from the fault, and is negative where the fault binds the guest. r²SCAN relaxed a member in the DFT code, with plane waves and PAW, and any other functional is a single point on that structure, scaled to its own volume but for HSE06 and TASK. No segregation energy has been checked directly. The changes that they imply in an intrinsic fault's energy missed their check against four measured alloys of Cu and Ag, with 5 to 10% of solute: all fell, as measured, but the median error was 75% (8 mJ/m²), and the three of Cu fell too far."}], "members": [{"member": "a vacancy of Hf", "note": "The two farthest sites differ by 0.013 eV, or 45% of the largest energy near the fault, so the reference is that uncertain.", "r2SCAN": -0.004, "PBEsol": 0.051, "RPBE": -0.008}, {"member": "Li on a site of Hf", "r2SCAN": -0.092, "PBEsol": -0.052, "RPBE": -0.084}, {"member": "Be on a site of Hf", "r2SCAN": -0.105, "PBEsol": -0.128, "RPBE": -0.101}, {"member": "Mg on a site of Hf", "r2SCAN": -0.168, "PBEsol": -0.143, "RPBE": -0.152}, {"member": "Al on a site of Hf", "r2SCAN": -0.222, "PBEsol": -0.25, "RPBE": -0.209}, {"member": "Si on a site of Hf", "r2SCAN": -0.307, "PBEsol": -0.352, "RPBE": -0.291}, {"member": "P on a site of Hf", "r2SCAN": -0.413, "PBEsol": -0.438, "RPBE": -0.385}, {"member": "S on a site of Hf", "note": "An atom moved by 1.8 Å, so a defect has left the site by which it's listed. The lowest form found isn't the same at every site, so a lower one may have been missed at some. The guest lies 0.58 Å off its site at the reference, and not every direction was tried at each site. ", "r2SCAN": -1.127, "PBEsol": -0.73, "RPBE": -0.993}, {"member": "Sc on a site of Hf", "r2SCAN": 0.116, "PBEsol": 0.108, "RPBE": 0.102}, {"member": "Ti on a site of Hf", "r2SCAN": 0.023, "PBEsol": 0.012, "RPBE": 0.022}, {"member": "V on a site of Hf", "note": "In PBEsol the largest moments at the main sites are 1.4, 1.29 and 1.43 μB, unlike r²SCAN's, so its energies are of another magnetic state.", "r2SCAN": -0.077, "PBEsol": -0.069, "RPBE": -0.049}, {"member": "Cr on a site of Hf", "r2SCAN": -0.072, "PBEsol": -0.018, "RPBE": -0.038}, {"member": "Mn on a site of Hf", "r2SCAN": -0.103, "PBEsol": -0.052, "RPBE": -0.063}, {"member": "Fe on a site of Hf", "r2SCAN": -0.182, "PBEsol": -0.152, "RPBE": -0.169}, {"member": "Co on a site of Hf", "note": "The lowest form found isn't the same at every site, so a lower one may have been missed at some. The guest lies 0.56 Å off its site at the reference, and not every direction was tried at each site. In PBEsol the largest moments at the main sites are 0.71, 1.33 and 0.64 μB, unlike r²SCAN's, so its energies are of another magnetic state.", "r2SCAN": -0.125, "PBEsol": 0.108, "RPBE": 0.043}, {"member": "Ni on a site of Hf", "note": "The two farthest sites differ by 0.048 eV, or 25% of the largest energy near the fault, so the reference is that uncertain. The lowest form found isn't the same at every site, so a lower one may have been missed at some. The guest lies 0.62 Å off its site at the reference, and not every direction was tried at each site. ", "r2SCAN": -0.106, "PBEsol": -0.074, "RPBE": -0.106}, {"member": "Cu on a site of Hf", "r2SCAN": -0.136, "PBEsol": -0.104, "RPBE": -0.13}, {"member": "Zn on a site of Hf", "r2SCAN": -0.188, "PBEsol": -0.183, "RPBE": -0.182}, {"member": "Ga on a site of Hf", "r2SCAN": -0.278, "PBEsol": -0.294, "RPBE": -0.265}, {"member": "Ge on a site of Hf", "r2SCAN": -0.367, "PBEsol": -0.384, "RPBE": -0.344}, {"member": "As on a site of Hf", "r2SCAN": -0.465, "PBEsol": -0.467, "RPBE": -0.431}, {"member": "Se on a site of Hf", "note": "The lowest form found isn't the same at every site, so a lower one may have been missed at some.", "r2SCAN": -0.576, "PBEsol": -0.53, "RPBE": -0.515}, {"member": "Y on a site of Hf", "r2SCAN": 0.05, "PBEsol": 0.041, "RPBE": 0.043}, {"member": "Zr on a site of Hf", "r2SCAN": -0.024, "PBEsol": -0.023, "RPBE": -0.017}, {"member": "Nb on a site of Hf", "r2SCAN": -0.182, "PBEsol": -0.155, "RPBE": -0.144}, {"member": "Mo on a site of Hf", "note": "The lowest form found isn't the same at every site, so a lower one may have been missed at some. The guest lies 0.39 Å off its site at the reference, and not every direction was tried at each site. ", "r2SCAN": -0.16, "PBEsol": -0.139, "RPBE": -0.114}, {"member": "Ru on a site of Hf", "note": "The guest lies 0.73 Å off its site at the reference, and not every direction was tried at each site. ", "r2SCAN": 0.025, "PBEsol": 0.048, "RPBE": 0.012}, {"member": "Rh on a site of Hf", "note": "The guest lies 0.7 Å off its site at the reference, and not every direction was tried at each site. ", "r2SCAN": -0.078, "PBEsol": -0.033, "RPBE": -0.079}, {"member": "Pd on a site of Hf", "r2SCAN": -0.186, "PBEsol": -0.138, "RPBE": -0.172}, {"member": "Ag on a site of Hf", "r2SCAN": -0.258, "PBEsol": -0.206, "RPBE": -0.239}, {"member": "Cd on a site of Hf", "r2SCAN": -0.328, "PBEsol": -0.296, "RPBE": -0.305}, {"member": "In on a site of Hf", "r2SCAN": -0.394, "PBEsol": -0.382, "RPBE": -0.363}, {"member": "Sn on a site of Hf", "r2SCAN": -0.458, "PBEsol": -0.444, "RPBE": -0.416}, {"member": "Sb on a site of Hf", "r2SCAN": -0.531, "PBEsol": -0.503, "RPBE": -0.477}, {"member": "Te on a site of Hf", "r2SCAN": -0.622, "PBEsol": -0.575, "RPBE": -0.555}, {"member": "La on a site of Hf", "r2SCAN": -0.356, "PBEsol": -0.349, "RPBE": -0.284}, {"member": "Ta on a site of Hf", "r2SCAN": -0.185, "PBEsol": -0.162, "RPBE": -0.155}, {"member": "W on a site of Hf", "note": "The lowest form found isn't the same at every site, so a lower one may have been missed at some.", "r2SCAN": -0.26, "PBEsol": -0.236, "RPBE": -0.211}, {"member": "Re on a site of Hf", "note": "The lowest form found isn't the same at every site, so a lower one may have been missed at some. The guest lies 0.57 Å off its site at the reference, and not every direction was tried at each site. ", "r2SCAN": -0.002, "PBEsol": -0.017, "RPBE": 0.037}, {"member": "Os on a site of Hf", "note": "The guest lies 0.7 Å off its site at the reference, and not every direction was tried at each site. ", "r2SCAN": 0.017, "PBEsol": 0.037, "RPBE": 0.004}, {"member": "Ir on a site of Hf", "note": "The guest lies 0.71 Å off its site at the reference, and not every direction was tried at each site. ", "r2SCAN": -0.098, "PBEsol": -0.072, "RPBE": -0.098}, {"member": "Pt on a site of Hf", "note": "The lowest form found isn't the same at every site, so a lower one may have been missed at some.", "r2SCAN": -0.245, "PBEsol": -0.188, "RPBE": -0.223}, {"member": "Au on a site of Hf", "r2SCAN": -0.322, "PBEsol": -0.269, "RPBE": -0.289}, {"member": "Pb on a site of Hf", "r2SCAN": -0.557, "PBEsol": -0.523, "RPBE": -0.508}, {"member": "Bi on a site of Hf", "r2SCAN": -0.635, "PBEsol": -0.587, "RPBE": -0.575}], "agreement": {"margin": 0.01, "all methods": {"on_each_member's_sign": {"agree": 41, "disagree": 2, "too_close_to_tell": 2}, "on_each_pair's_order": {"agree": 900, "disagree": 40, "too_close_to_tell": 50}}, "PBEsol against r2SCAN": {"on_each_member's_sign": {"agree": 42, "disagree": 1, "too_close_to_tell": 2}, "on_each_pair's_order": {"agree": 914, "disagree": 26, "too_close_to_tell": 50}, "mean_difference": 0.0322, "mean_absolute_difference_as_percent_of_the_mean_size": 16.5, "mean_absolute_difference_in_changes_between_members_as_percent_of_their_mean_size": 21.6}, "RPBE against r2SCAN": {"on_each_member's_sign": {"agree": 41, "disagree": 1, "too_close_to_tell": 3}, "on_each_pair's_order": {"agree": 928, "disagree": 21, "too_close_to_tell": 41}, "mean_difference": 0.0286, "mean_absolute_difference_as_percent_of_the_mean_size": 12.4, "mean_absolute_difference_in_changes_between_members_as_percent_of_their_mean_size": 14.0}}}, {"quantity": "the segregation energy on the next site, 3.8 Å from the fault's middle, in eV", "methods_and_checks": [{"for": ["a vacancy of Hf"], "about": "Each energy is against a site far from the fault, and is negative where the fault binds the guest. r²SCAN relaxed a member in the DFT code, with plane waves and PAW, and any other functional is a single point on that structure, scaled to its own volume but for HSE06 and TASK. These segregation energies haven't been checked against measurements."}, {"for": ["Li on a site of Hf", "Be on a site of Hf", "Mg on a site of Hf", "Al on a site of Hf", "Si on a site of Hf", "P on a site of Hf", "S on a site of Hf", "Sc on a site of Hf", "Ti on a site of Hf", "V on a site of Hf", "Cr on a site of Hf", "Mn on a site of Hf", "Fe on a site of Hf", "Co on a site of Hf", "Ni on a site of Hf", "Cu on a site of Hf", "Zn on a site of Hf", "Ga on a site of Hf", "Ge on a site of Hf", "As on a site of Hf", "Se on a site of Hf", "Y on a site of Hf", "Zr on a site of Hf", "Nb on a site of Hf", "Mo on a site of Hf", "Ru on a site of Hf", "Rh on a site of Hf", "Pd on a site of Hf", "Ag on a site of Hf", "Cd on a site of Hf", "In on a site of Hf", "Sn on a site of Hf", "Sb on a site of Hf", "Te on a site of Hf", "La on a site of Hf", "Ta on a site of Hf", "W on a site of Hf", "Re on a site of Hf", "Os on a site of Hf", "Ir on a site of Hf", "Pt on a site of Hf", "Au on a site of Hf", "Pb on a site of Hf", "Bi on a site of Hf"], "about": "Each energy is against a site far from the fault, and is negative where the fault binds the guest. r²SCAN relaxed a member in the DFT code, with plane waves and PAW, and any other functional is a single point on that structure, scaled to its own volume but for HSE06 and TASK. No segregation energy has been checked directly. The changes that they imply in an intrinsic fault's energy missed their check against four measured alloys of Cu and Ag, with 5 to 10% of solute: all fell, as measured, but the median error was 75% (8 mJ/m²), and the three of Cu fell too far."}], "members": [{"member": "a vacancy of Hf", "note": "The two farthest sites differ by 0.013 eV, or 45% of the largest energy near the fault, so the reference is that uncertain.", "r2SCAN": -0.029, "PBEsol": -0.007, "RPBE": -0.015}, {"member": "Li on a site of Hf", "r2SCAN": -0.088, "PBEsol": -0.068, "RPBE": -0.067}, {"member": "Be on a site of Hf", "r2SCAN": -0.147, "PBEsol": -0.124, "RPBE": -0.116}, {"member": "Mg on a site of Hf", "r2SCAN": -0.134, "PBEsol": -0.109, "RPBE": -0.109}, {"member": "Al on a site of Hf", "r2SCAN": -0.192, "PBEsol": -0.163, "RPBE": -0.16}, {"member": "Si on a site of Hf", "r2SCAN": -0.217, "PBEsol": -0.173, "RPBE": -0.178}, {"member": "P on a site of Hf", "r2SCAN": -0.252, "PBEsol": -0.192, "RPBE": -0.208}, {"member": "S on a site of Hf", "note": "An atom moved by 1.8 Å, so a defect has left the site by which it's listed. The lowest form found isn't the same at every site, so a lower one may have been missed at some. The guest lies 0.58 Å off its site at the reference, and not every direction was tried at each site. ", "r2SCAN": -0.432, "PBEsol": -0.334, "RPBE": -0.372}, {"member": "Sc on a site of Hf", "r2SCAN": 0.034, "PBEsol": 0.037, "RPBE": 0.033}, {"member": "Ti on a site of Hf", "r2SCAN": -0.02, "PBEsol": -0.024, "RPBE": -0.017}, {"member": "V on a site of Hf", "note": "In PBEsol the largest moments at the main sites are 1.4, 1.29 and 1.43 μB, unlike r²SCAN's, so its energies are of another magnetic state.", "r2SCAN": -0.098, "PBEsol": -0.093, "RPBE": -0.076}, {"member": "Cr on a site of Hf", "r2SCAN": -0.135, "PBEsol": -0.112, "RPBE": -0.097}, {"member": "Mn on a site of Hf", "r2SCAN": -0.133, "PBEsol": -0.108, "RPBE": -0.097}, {"member": "Fe on a site of Hf", "r2SCAN": -0.143, "PBEsol": -0.151, "RPBE": -0.127}, {"member": "Co on a site of Hf", "note": "The lowest form found isn't the same at every site, so a lower one may have been missed at some. The guest lies 0.56 Å off its site at the reference, and not every direction was tried at each site. In PBEsol the largest moments at the main sites are 0.71, 1.33 and 0.64 μB, unlike r²SCAN's, so its energies are of another magnetic state.", "r2SCAN": -0.147, "PBEsol": -0.156, "RPBE": -0.125}, {"member": "Ni on a site of Hf", "note": "The two farthest sites differ by 0.048 eV, or 25% of the largest energy near the fault, so the reference is that uncertain. The lowest form found isn't the same at every site, so a lower one may have been missed at some. The guest lies 0.62 Å off its site at the reference, and not every direction was tried at each site. ", "r2SCAN": -0.192, "PBEsol": -0.185, "RPBE": -0.153}, {"member": "Cu on a site of Hf", "r2SCAN": -0.172, "PBEsol": -0.142, "RPBE": -0.133}, {"member": "Zn on a site of Hf", "r2SCAN": -0.18, "PBEsol": -0.15, "RPBE": -0.146}, {"member": "Ga on a site of Hf", "r2SCAN": -0.227, "PBEsol": -0.187, "RPBE": -0.189}, {"member": "Ge on a site of Hf", "r2SCAN": -0.258, "PBEsol": -0.204, "RPBE": -0.214}, {"member": "As on a site of Hf", "r2SCAN": -0.288, "PBEsol": -0.226, "RPBE": -0.241}, {"member": "Se on a site of Hf", "note": "The lowest form found isn't the same at every site, so a lower one may have been missed at some.", "r2SCAN": -0.342, "PBEsol": -0.282, "RPBE": -0.294}, {"member": "Y on a site of Hf", "r2SCAN": 0.055, "PBEsol": 0.052, "RPBE": 0.05}, {"member": "Zr on a site of Hf", "r2SCAN": 0.0, "PBEsol": -0.004, "RPBE": 0.0}, {"member": "Nb on a site of Hf", "r2SCAN": -0.087, "PBEsol": -0.097, "RPBE": -0.08}, {"member": "Mo on a site of Hf", "note": "The lowest form found isn't the same at every site, so a lower one may have been missed at some. The guest lies 0.39 Å off its site at the reference, and not every direction was tried at each site. ", "r2SCAN": -0.127, "PBEsol": -0.151, "RPBE": -0.116}, {"member": "Ru on a site of Hf", "note": "The guest lies 0.73 Å off its site at the reference, and not every direction was tried at each site. ", "r2SCAN": -0.177, "PBEsol": -0.17, "RPBE": -0.146}, {"member": "Rh on a site of Hf", "note": "The guest lies 0.7 Å off its site at the reference, and not every direction was tried at each site. ", "r2SCAN": -0.179, "PBEsol": -0.17, "RPBE": -0.144}, {"member": "Pd on a site of Hf", "r2SCAN": -0.223, "PBEsol": -0.203, "RPBE": -0.178}, {"member": "Ag on a site of Hf", "r2SCAN": -0.214, "PBEsol": -0.183, "RPBE": -0.173}, {"member": "Cd on a site of Hf", "r2SCAN": -0.239, "PBEsol": -0.205, "RPBE": -0.2}, {"member": "In on a site of Hf", "r2SCAN": -0.283, "PBEsol": -0.242, "RPBE": -0.239}, {"member": "Sn on a site of Hf", "r2SCAN": -0.313, "PBEsol": -0.26, "RPBE": -0.263}, {"member": "Sb on a site of Hf", "r2SCAN": -0.33, "PBEsol": -0.264, "RPBE": -0.273}, {"member": "Te on a site of Hf", "r2SCAN": -0.35, "PBEsol": -0.279, "RPBE": -0.291}, {"member": "La on a site of Hf", "r2SCAN": -0.01, "PBEsol": -0.026, "RPBE": 0.003}, {"member": "Ta on a site of Hf", "r2SCAN": -0.087, "PBEsol": -0.094, "RPBE": -0.08}, {"member": "W on a site of Hf", "note": "The lowest form found isn't the same at every site, so a lower one may have been missed at some.", "r2SCAN": -0.154, "PBEsol": -0.173, "RPBE": -0.14}, {"member": "Re on a site of Hf", "note": "The lowest form found isn't the same at every site, so a lower one may have been missed at some. The guest lies 0.57 Å off its site at the reference, and not every direction was tried at each site. ", "r2SCAN": -0.175, "PBEsol": -0.189, "RPBE": -0.153}, {"member": "Os on a site of Hf", "note": "The guest lies 0.7 Å off its site at the reference, and not every direction was tried at each site. ", "r2SCAN": -0.201, "PBEsol": -0.192, "RPBE": -0.167}, {"member": "Ir on a site of Hf", "note": "The guest lies 0.71 Å off its site at the reference, and not every direction was tried at each site. ", "r2SCAN": -0.211, "PBEsol": -0.196, "RPBE": -0.169}, {"member": "Pt on a site of Hf", "note": "The lowest form found isn't the same at every site, so a lower one may have been missed at some.", "r2SCAN": -0.292, "PBEsol": -0.264, "RPBE": -0.239}, {"member": "Au on a site of Hf", "r2SCAN": -0.278, "PBEsol": -0.24, "RPBE": -0.223}, {"member": "Pb on a site of Hf", "r2SCAN": -0.361, "PBEsol": -0.303, "RPBE": -0.306}, {"member": "Bi on a site of Hf", "r2SCAN": -0.382, "PBEsol": -0.315, "RPBE": -0.322}], "agreement": {"margin": 0.01, "all methods": {"on_each_member's_sign": {"agree": 42, "disagree": 0, "too_close_to_tell": 3}, "on_each_pair's_order": {"agree": 877, "disagree": 13, "too_close_to_tell": 100}}, "PBEsol against r2SCAN": {"on_each_member's_sign": {"agree": 42, "disagree": 0, "too_close_to_tell": 3}, "on_each_pair's_order": {"agree": 883, "disagree": 11, "too_close_to_tell": 96}, "mean_difference": 0.0242, "mean_absolute_difference_as_percent_of_the_mean_size": 15.4, "mean_absolute_difference_in_changes_between_members_as_percent_of_their_mean_size": 25.4}, "RPBE against r2SCAN": {"on_each_member's_sign": {"agree": 43, "disagree": 0, "too_close_to_tell": 2}, "on_each_pair's_order": {"agree": 919, "disagree": 0, "too_close_to_tell": 71}, "mean_difference": 0.0324, "mean_absolute_difference_as_percent_of_the_mean_size": 17.1, "mean_absolute_difference_in_changes_between_members_as_percent_of_their_mean_size": 16.0}}}]}